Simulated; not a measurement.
{"formula": "Ba13Ca3", "space_group": "Amm2", "property": "orbital make-up of the electronic states", "method": {"name": "r²SCAN, with Löwdin's projections of the states", "program": "our DFT code", "known_error": "In our tests on 61 crystals, our DFT code and VASP agreed within 0.05 eV on a centre and 1 point on a share nine times in ten, but another choice of orbitals often changes a share by 10 to 60% of itself, and typically moves a centre by 0.1 eV, or by 0.3 for an early metal's d and 0.7 for a metal's p."}, "notes": ["Our DFT code projects the states on free atoms' orbitals, made orthogonal by Löwdin's method, and our own script averages over energy, so counts and shares are approximate.", "A shell's centre is the mean energy of the middle 80% of its filled states, over all its element's atoms, and its marks are the means around their 10% and 90% points. Its count includes its share of the bonds, so a formally empty shell has one too.", "Energies are from the Fermi level, and states are counted down to −17 eV. A shell may have gaps between its marks, so its centre is a mean and needn't be a level. Weight in a distant band can pull a mark far out, and the centre too.", "Densities of states are of both spins, and are converged to about 5%, except beside narrow peaks and in dips. Those at the Fermi level are averaged over about 0.1 eV, so beside a steep edge they take in its tail.", "The rest of the states lies in shells that aren't named, such as most elements' outer s, or in no orbital, as between the atoms. Most metals' empty p shells aren't projected on, so their neighbours' counts and shares take in part of that weight.", "The empty d shells of Ba and Ca are projected on for the shares, and not for the counts.", "The d shells of Ba and Ca are wide enough to take in part of the neighbours' states, so their weight at the Fermi level can be too high.", "These states are calculated without spin–orbit coupling, which would split Ba 5p."], "caution": "The crystal's structure or ground state is in some doubt; see the notes after the results.", "structure": {"cell": {"a": 8.997, "b": 14.295, "c": 15.455}, "sites": [["Ba", "2a", 0, 0, 0], ["Ba", "2a", 0, 0, 0.4819], ["Ba", "2b", 0.5, 0, 0.4824], ["Ba", "4c", 0.2521, 0, 0.7467], ["Ba", "4d", 0, 0.2411, 0.3173], ["Ba", "4e", 0.5, 0.2471, 0.3231], ["Ba", "8f", 0.2537, 0.2483, 1.0727], ["Ca", "2b", 0.5, 0, -0.0002], ["Ca", "4c", 0.2595, 0, 0.2335]], "relaxed_in": "r²SCAN", "starting_structure": "a calculated one from the Alexandria database"}, "values": {"filled_shells": {"Ba 5p": {"electrons_per_atom": 6.0, "centre_eV": -14.67, "lower_mark_eV": -14.9, "upper_mark_eV": -14.5}}, "states_at_the_fermi_level_per_eV_per_atom": 0.5, "mean_states_per_eV_per_atom_in_ranges_from_the_fermi_level": {"−1.5 to 0 eV": 1.05, "−0.3 to 0 eV": 0.72, "0 to 0.3 eV": 1.02, "0 to 1.5 eV": 1.82}, "shares_at_the_fermi_level_percent": {"Ba 5d": 72, "Ca 3d": 8, "the rest": 20}, "states_at_the_fermi_level_per_eV_per_atom_of_its_element": {"Ba 5d": 0.44, "Ca 3d": 0.22}}, "ground_state": {"method": "r²SCAN", "program": "our DFT code", "energy_above_hull_meV_per_atom": 0, "magnetic_order": "ferromagnetic", "kind_of_order_is_decided_in_this_method": false}, "notes_on_the_results": {"notes": ["Within 1.5 eV of the Fermi level the density of states, per eV and atom and averaged over about 0.1 eV, is highest (2.82) at +1.45 eV. Within 1.5 eV of the Fermi level it is lowest (0.48) at −0.05 eV.", "The remaining notes are on the crystal's structure and ground state.", "The crystal's relaxation moved far from the starting structure.", "The magnetic order is undecided, since no order with opposed spins was tried. DFT often gives a metal weak moments that the real one lacks, so this one's may not be real."]}, "run_times": {"this_property": ["Our DFT code, r²SCAN single point with density of states, 2 runs (16 atoms, 4×4×4 k-mesh, 392-point k-mesh for the density of states, spin-polarised): 21 to 25 min each on 16 vCPUs (AMD EPYC).", "Of these, the runs added for the analysis of the shells (methods run: r²SCAN) used 5.7 vCPU-hours.", "Of these, the runs added for the analysis of the Fermi level (methods run: r²SCAN) used 6.7 vCPU-hours.", "A calculation may also rest on runs that weren't added for it."]}}